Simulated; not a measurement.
{"formula": "LiCdCoF6", "space_group": "C2/c", "property": "electronic permittivity and Born charges", "method": {"name": "HSE06 perturbation theory, with the ions held, on the structure from r²SCAN+U (U = 2.3 eV on Co), in its magnetic order", "program": "dft", "known_error": "In our tests of HSE06 on 15 magnetic insulators, beside four in which it gave no value or didn't finish, the electronic permittivity was typically 6% from the measured one, and no crystal's mean error was much over 10%, except in two compounds of Eu, whose values were 20 and 51% too high."}, "notes": ["The indices and the reflectance, at normal incidence, hold well below the gap and above the vibrations, and the polarisability is by Clausius and Mossotti's relation. A single permittivity is a mean over directions, and the single index and the reflectance follow from the mean electronic permittivity. The principal indices are listed lowest first, and the birefringence is their spread.", "Tensors have x along a and y in the plane of a and b, and a Born tensor is that of the atom at its site's listed position, with a row for each direction of the field. An element's sites are numbered in the structure's order.", "The remaining notes are on the crystal's structure and ground state.", "In our tests on five chlorides and bromides, the gap in r²SCAN with a U was up to 1.5 eV too narrow. We have tested no fluoride, whose gap may be several eV too narrow.", "r²SCAN+U can choose the wrong magnetic order, or give one to a crystal that really has none.", "With a U, an order of the d orbitals can distort a crystal far more than it really does."], "caution": "Some of these results are doubtful; see the notes after them.", "structure": {"cell": {"a": 5.112, "b": 8.707, "c": 9.604, "beta": 90.04}, "sites": [["Li", "4e", 0, 0.3305, 0.25], ["Cd", "4a", 0, 0, 0], ["Co", "4e", 0, 0.6662, 0.25], ["F", "8f", 0.1451, 0.4938, 0.8618], ["F", "8f", 0.1698, 0.1846, 0.8625], ["F", "8f", 0.1853, 0.1737, 0.3622]], "relaxed_in": "r²SCAN+U (U = 2.3 eV on Co)", "starting_structure": "a calculated one from the Materials Project"}, "values": {"electronic_permittivity": 2.48, "refractive_index": 1.57, "principal_refractive_indices": [1.562, 1.579, 1.579], "birefringence": 0.017, "reflectance_below_the_gap": 0.05, "electronic_polarisability_Å3_per_formula_unit": 8.41, "electronic_permittivity_tensor": [[2.48, 0, 0.02], [0, 2.49, 0], [0.02, 0, 2.45]], "born_charges_e": [{"site": "Li", "mean": 1.06, "tensor": [[1.13, 0, -0.01], [0, 1.2, 0], [0.01, 0, 0.85]]}, {"site": "Cd", "mean": 2.58, "tensor": [[2.54, -0.19, 0.01], [0.26, 2.47, 0.02], [0, 0, 2.74]]}, {"site": "Co", "mean": 3.29, "tensor": [[3.31, 0, 0.08], [0, 3.43, 0], [0.1, 0, 3.12]]}, {"site": "F1", "mean": -1.2, "tensor": [[-1.24, -0.45, -0.58], [-0.26, -1.24, -0.31], [-0.44, -0.33, -1.1]]}, {"site": "F2", "mean": -1.12, "tensor": [[-0.84, 0.01, 0.06], [0.17, -1.41, 0.55], [-0.07, 0.56, -1.12]]}, {"site": "F3", "mean": -1.15, "tensor": [[-1.41, -0.12, 0.48], [-0.11, -0.9, 0.24], [0.46, 0.23, -1.13]]}]}, "ground_state": {"method": "r²SCAN+U", "program": "dft", "energy_above_hull_meV_per_atom": 9, "magnetic_order": "antiferromagnetic"}, "notes_on_the_results": {"notes": ["The structure's stability wasn't tested in HSE06. In r²SCAN+U a vibration at Γ is imaginary, at 77i cm⁻¹.", "The remaining notes are on the crystal's structure and ground state.", "The crystal's relaxation began in space group P-31c with 18 atoms in the primitive cell, and didn't keep that symmetry."]}, "run_times": {"this_property": ["HSE06 single point (18 atoms, 24 k-points, spin-polarised): 3.5 min on 16 vCPUs (AMD EPYC).", "HSE06 DFPT permittivity and Born charges with their ground state (18 atoms, 24 k-points, further k-points of its own for the field's response, spin-polarised): 4.7 min on 32 vCPUs (AMD EPYC).", "Together these used 3.5 vCPU-hours."]}}